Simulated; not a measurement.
{"formula": "NaLiY2F8", "space_group": "Cmcm", "property": "band gap", "method": {"name": "HSE06, without phonons or spin–orbit coupling, but for the values that name the coupling", "program": "dft"}, "values": {"band_gap_eV": 9.6, "gap_type": "direct", "valence_top_at": "Γ", "conduction_bottom_at": "Γ", "least_direct_gap_eV": 9.6, "band_gap_with_spin_orbit_eV": 9.59}, "structure": {"cell": {"a": 10.447, "b": 8.275, "c": 7.017}, "sites": [["Na", "4c", 0, 0.3388, 0.25], ["Li", "4a", 0, 0, 0], ["Y", "8g", 0.1864, 0.7358, 0.25], ["F", "4c", 0, 0.6067, 0.25], ["F", "4c", 0, 0.913, 0.25], ["F", "8g", 0.2175, 0.4712, 0.25], ["F", "16h", 0.1371, 0.1996, 0.0514]], "relaxed_in": "r²SCAN", "starting_structure": "a measured one from the Crystallography Open Database"}, "ground_state": {"method": "r²SCAN", "program": "dft", "energy_above_hull_meV_per_atom": 15, "band_gap_eV": 8.23, "magnetic_order": "none"}, "notes_on_the_results": {"notes": ["The gap with spin–orbit coupling is HSE06's, less the 0.01 eV that the coupling takes from the gap in r²SCAN on this structure."], "on_the_method": {"known_error": "In our tests on 19 halides to which it gave over 6 eV, HSE06 was 2 eV narrower than the measured gap on average."}}, "run_times": {"this_property": ["HSE06 single point with band energies (24 atoms, 3×3×3 k-mesh, bands at 5 k-points): 20 s on 16 vCPUs (Intel Xeon).", "r²SCAN+SOC single point with band energies (24 atoms, 36 k-points, with a search for the band edges over many further k-points): 15 s on 16 vCPUs (AMD EPYC).", "Together these used 9.3 vCPU-minutes.", "Of these, the runs added for a study of the band edges with spin–orbit coupling (methods run: r²SCAN+SOC) used 4.0 vCPU-minutes.", "A calculation may also rest on runs that weren't added for it."]}}